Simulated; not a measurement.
{"formula": "CsTmZnSe3", "space_group": "Cmcm", "property": "point defect", "of": {"defect": "Gd on Tm's site"}, "method": {"name": "HSE06 supercell at one k-point, with the atoms held where r²SCAN+rVV10 left them after a search in PBEsol, and corrected for its size, with the 4f electrons of Gd held in the core, as many as Gd³⁺ has", "program": "VASP 6.6.1, with our DFT code for the band gap and the permittivities, and pydefect 0.10.1 for the correction", "known_error": "This sort of defect wasn't checked systematically, but donors' levels deeper than 0.1 eV were 0.3 eV from measured ones on average, and anion vacancies' 0.5 eV; any level at which the 4f shell of Gd gains or loses an electron is missing, and so is any charge that needs one."}, "notes": ["Charges from +2 to −2 were calculated, in a supercell of 48 atoms whose images lie 10.0 Å apart. There, at one mean-value k-point, away from Γ, VASP relaxed 15 defect structures with PBEsol, and then, with r²SCAN+rVV10, the best at each charge that the defect held. A relaxation stops, often at its first step in the second functional, once it is predicted to gain under 4 meV more in the first or 8 meV in the second, and that gain is counted. One that runs out of steps may have up to 50 meV left. The size correction (after Kumagai and Oba) uses a static permittivity of 6.7 to 12.2 by axis.", "The 4f electrons of Gd are held in the core, so any band edge, level or trapping that they would bring is left out.", "An electron that might trap itself beside it wasn't sought. Only the nearest neighbours are listed, so longer bonds may be left out.", "The remaining notes are on the crystal's structure and ground state.", "Tm is calculated as trivalent, with its 4f electrons held in the core, so their moment and levels are left out. Its PAW file is pslibrary's, regenerated with an added f projector that was set by agreement with VASP.", "Tm's empty 4f level may really lie below the conduction band, and narrow the gap.", "The gap in r²SCAN+rVV10 is usually too narrow, unless a real 4f level lies inside it."], "caution": "Some of these results are doubtful; see the notes after them.", "structure": {"cell": {"a": 4.08, "b": 15.806, "c": 10.761}, "sites": [["Cs", "4c", 0, 0.2583, 0.25], ["Tm", "4a", 0, 0, 0], ["Zn", "4c", 0, 0.5407, 0.25], ["Se", "4c", 0, 0.946, 0.25], ["Se", "8f", 0, 0.3822, 0.5556]], "relaxed_in": "r²SCAN+rVV10", "starting_structure": "a measured one from the Crystallography Open Database"}, "values": {"host_band_gap_eV": 3.07, "stable_charges": [0], "transition_levels": []}, "ground_state": {"method": "r²SCAN+rVV10", "program": "our DFT code", "energy_above_hull_meV_per_atom": 0, "magnetic_order_without_4f_moments": "none"}, "notes_on_the_results": {"notes": ["VASP then ran HSE06 on one of the defect's structures and on the perfect cell, with the atoms held. Those are the states that were stable in r²SCAN or might become so, and the hybrid hasn't tested any other charge. The valence-band top is the perfect cell's highest level, moved by r²SCAN's step from its k-point to the true top, and the gap of 3.1 eV is HSE06's by our DFT code. The 4f electrons of Tm are held in the core, so any band edge, level or trapping that they would bring is left out.", "The defect is neutral at every Fermi level, with no level found in the gap. No positive state was found to be stable in the gap. No negative state was found to be stable in the gap.", "Counting from the valence-band top, the study from r²SCAN+rVV10's energies, in the same gap, has no level in the gap.", "At a charge of 0, it has 6 Se at 2.87 Å and 4 Zn at 3.45 Å, where Tm had 6 Se at 2.82 Å and 4 Zn at 3.44 Å.", "HSE06 often makes so wide a gap too narrow, by a few tenths of an eV or, in the widest, by over 2 eV, so levels may lie further from one edge or both than is given, and one just inside the true gap may be missed."]}, "run_times": {"this_property": ["Our DFT code, r²SCAN single point, 2 runs (12 atoms): 14 s (48 k-points) and 20 s (120 k-points) on 4 vCPUs (Intel Xeon).", "Our DFT code, r²SCAN single point with band energies (12 atoms, 48 k-points, bands at 52 k-points): 13 s on 16 vCPUs (Intel Xeon).", "Our DFT code, r²SCAN single point with band energies, 2 runs (12 atoms): 13 s (48 k-points, bands at 8 k-points) and 27 s (81 k-points, bands at 4 k-points) on 4 vCPUs (Intel Xeon).", "Our DFT code, HSE06 single point with band energies (12 atoms, 48 k-points, bands at 1 k-point): 2.8 min on 16 vCPUs (Intel Xeon).", "Our DFT code, r²SCAN DFPT Γ-point phonons, permittivity and Born charges with their ground state (12 atoms, 81 k-points, 768-point k-mesh for the field's response in a reduced basis): 26 min on 16 vCPUs (Intel Xeon).", "pydefect, finite-size charge corrections, 14 runs: 2 to 5 s each on 4 vCPUs (AMD EPYC), summing to 40 s.", "Its runs, timed or not, include those on the perfect crystal, and the semilocal search for the defect's structures."]}}